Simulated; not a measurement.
{"defect": "interstitial H", "place": "1.7 Å into the amorphous HfO₂ from interface 2, amorphous La₂O₃ over amorphous HfO₂", "stack": "amorphous La₂O₃ on amorphous HfO₂", "series": ["interstitial H in a stack of amorphous La₂O₃ on amorphous HfO₂, by its depth at interface 2, amorphous La₂O₃ over amorphous HfO₂"], "model": "The clean cell has 210 atoms and is 11.0 × 11.0 Å in the plane. It repeats 13 Å of amorphous La₂O₃ and 12 Å of amorphous HfO₂, with no vacuum. The periodic stack has 13 Å of amorphous La₂O₃ and 12 Å of amorphous HfO₂, with two abrupt interfaces and no hydrogen. Both glasses were melted and quenched together, with walls to keep their cations from mixing, on the learned potential NEP89, and then annealed on the learned potential PET-MAD, while a restraint kept the layers from polarising along the normal. This one was chosen from 8 that r²SCAN relaxed, by their energies, gaps, built-in fields and odd coordinations. r²SCAN aged it by keeping whichever of 280 local disturbances lowered it, and relaxed its atoms and its period at a fixed area. It is one model of many possible local structures.", "method": "Plane-wave PAW DFT in our DFT code, with waves that fade out about a cutoff of 510 eV and end at 561, the one k-point (¼, ¼, ¼) and 0.01 eV of Gaussian smearing. The meta-GGA r²SCAN and the screened hybrid HSE06 each relaxed all the atoms, at a fixed lattice. The learned potential PET-MAD, which knows no charge, relaxed 66 starts near this site and proposed 27 forms. Rough neutral single points, and then the relaxed states' orbitals, suggested which charges could be stable with the Fermi level between about -0.7 and 5.0 eV on HSE06's scale below. No charge past ±4 was tried, nor past ±2 in a cell that differs from the clean one only by an O atom or an added H. r²SCAN relaxed the likeliest forms, and some that were built by rule, with the charge +2, +1, 0 or −1. In each charge that it held, it also relaxed any new form among the lowest two that another learned potential found from those forms and 32 or more distortions. That search had two rounds, whose starts and forms are counted together, repeats included. The second had more and other distortions, and handed up to twice as many forms to r²SCAN. HSE06 relaxed the lowest of them and further starts, with the charge +1, 0 or −1. Each charge's lowest state was then solved again, in every functional, with a free spin and a search for lower electronic states. A charge counts only if it stays at the defect. Its periodic images are removed by this study's own solution of Komsa and Pasquarello's model, with a Gaussian charge and a fitted dipole between layers of calculated permittivity, lined up at the far atoms. As a check, HSE06 relaxed each state again in a cell of twice the area, without that search. A layer's band edges are calculated apart, in the same functional on a k-mesh, and lined up by the potential at its inner atoms. They are the bulk material's, and lack a thin layer's confinement, though a monolayer's are those of the lone sheet. A crystal's have r²SCAN's shift from spin–orbit coupling, which nothing else has, and a glass's lie in the tails of its bands. No energy has vibrations or temperature.", "known_errors": "Against 10 measured levels of dangling bonds at Si and SiC under SiO₂, HSE06 was 0.58 eV off on average (28% of the gap). That failed our check, as it did no better between like cases than predicting no change. On Si its +1/0 levels were on average 0.31 eV too low (28%), and its 0/−1 levels 0.13 eV too high (12%). On SiC those of a C adatom over a second-layer C, which may not be the measured centre, were 2.01 eV too high (62%). Against 46 measured levels of main-group defects in bulk crystals, placed in the middle of such stacks' channels, HSE06 gave a value for 43, and was 0.13 eV off on average (7% of the gap). That missed our marks, but beat predicting no change between like cases. Against 24 measured levels of transition metals placed likewise, HSE06 was 0.18 eV off on average (13% of the gap). That passed our check. Against 9 measured levels in insulators, which are less surely assigned, HSE06 gave a value for 7, and was 0.54 eV off on average (8% of the insulator's calculated gap), mostly too low. That missed our marks, but beat predicting no change between like cases. Against 36 measured valence offsets at insulators, HSE06 was 0.73 eV off on average (36% of their size), mostly too low. That missed our marks, but beat predicting no change between like cases. HSE06's isotropic hyperfine couplings were a median of 22% from 9 measured ones. That missed our marks, but beat predicting no change between like cases. A 4×4 k-mesh moved r²SCAN's formation energies of seven defects by up to 0.03 eV (about 1%) in a stack on Si that is 12 Å wide, and a Si vacancy's by 0.18 eV (about 5%) in one of 11 Å. The search for forms had one round unless the method says two, and it can miss a lower one, above all in a glass. After one round, a harder search put some charge over 0.1 eV lower in r²SCAN in 18 of 70 random defects, by 0.55 eV on average (19% of those formation energies) and up to 1.3. After two, a third round did so in 8 of 50 others, by 0.47 eV on average (23% of those formation energies) and up to 1.0. A state with fewer than two unpaired electrons had our DFT code's light search for lower electronic states, and its standard one lowered none of 180 such states. In 139 defects, VASP's r²SCAN levels on the same structures differed by 0.02 eV on average (0.8% of the first layer's HSE06 gap).", "notes": ["In HSE06's charge 0 the H is no atom or hydride, but still a proton on an anion, and each electron beyond charge +1 lies on the stack's own atoms beside it.", "In a cell of twice the area, charge 0 relaxed to other bonds, which is part of its change there.", "In charge +1 it lies 1.1 Å into the amorphous La₂O₃ from interface 2, amorphous La₂O₃ over amorphous HfO₂.", "In charge −1 it lies 0.6 Å into the amorphous La₂O₃ from interface 2, amorphous La₂O₃ over amorphous HfO₂."], "conventions": "Edges, levels and orbitals count from each functional's own valence edge of amorphous La₂O₃, where that layer comes nearest to the defect. A formation energy has the Fermi level there, and exchanges atoms with H₂ molecules. Atoms keep their numbers in the clean stack. The near atoms' places count from the defect's centre, with z across the layers. Each is at its periodic image nearest that, so a bond may cross the cell's edge. An IAO charge is an atom's charge in our DFT code's intrinsic atomic orbitals. A distortion includes any shift of whole layers against each other, which so small a cell can exaggerate.", "band_edges_eV": {"HSE06": {"amorphous La₂O₃": {"valence": 0.0, "conduction": 4.72}, "amorphous HfO₂": {"valence": -0.74, "conduction": 4.81}}, "HISS": {"amorphous La₂O₃": {"valence": 0.0, "conduction": 5.35}, "amorphous HfO₂": {"valence": -0.9, "conduction": 5.46}}, "TASK": {"amorphous La₂O₃": {"valence": 0.0, "conduction": 4.85}, "amorphous HfO₂": {"valence": -0.74, "conduction": 4.58}}, "r²SCAN": {"amorphous La₂O₃": {"valence": 0.0, "conduction": 3.73}, "amorphous HfO₂": {"valence": -0.65, "conduction": 3.79}}}, "lowest held charges as the Fermi level rises through the gap of amorphous La₂O₃": {"HSE06": ["+1", "−1"], "HISS": ["+1", "−1"], "TASK": ["+1", "−1"], "r²SCAN": ["+1", "−1"]}, "charge_transition_levels": [{"charges": "+1/0", "eV": {"HSE06": 4.39, "HISS": 4.97, "TASK": 3.9, "r²SCAN": 3.62}, "against amorphous La₂O₃": {"in the gap": ["HSE06", "HISS", "TASK", "r²SCAN"]}, "in_HSE06": {"both_charges_can_be_the_lowest": false, "mass_weighted_distortion_angstrom_root_u": 15.4, "note": "The two charges differ in their bonds, so the distortion and any relaxation energy include that rebonding, which may have a barrier.", "from the edges of amorphous La₂O₃, eV": {"over_valence": 4.39, "under_conduction": 0.34}, "from the edges of amorphous HfO₂, eV": {"over_valence": 5.13, "under_conduction": 0.42}, "at the fixed atoms of charge 0": {"vertical_level_eV": 2.56, "relaxation_energy_eV": 1.83}, "eV in a cell of twice the area": 4.4}}, {"charges": "+1/−1", "eV": {"HSE06": 2.71, "HISS": 3.22, "TASK": 2.12, "r²SCAN": 1.96}, "against amorphous La₂O₃": {"in the gap": ["HSE06", "HISS", "TASK", "r²SCAN"]}, "in_HSE06": {"both_charges_can_be_the_lowest": true, "mass_weighted_distortion_angstrom_root_u": 9.8, "note": "The two charges differ in their bonds, so the distortion and any relaxation energy include that rebonding, which may have a barrier.", "from the edges of amorphous La₂O₃, eV": {"over_valence": 2.71, "under_conduction": 2.01}, "from the edges of amorphous HfO₂, eV": {"over_valence": 3.46, "under_conduction": 2.1}, "eV in a cell of twice the area": 2.7}}, {"charges": "0/−1", "eV": {"HSE06": 1.04, "HISS": 1.46, "TASK": 0.34, "r²SCAN": 0.31}, "against amorphous La₂O₃": {"in the gap": ["HSE06", "HISS", "TASK", "r²SCAN"]}, "in_HSE06": {"both_charges_can_be_the_lowest": false, "mass_weighted_distortion_angstrom_root_u": 16.4, "note": "The two charges differ in their bonds, so the distortion and any relaxation energy include that rebonding, which may have a barrier.", "from the edges of amorphous La₂O₃, eV": {"over_valence": 1.04, "under_conduction": 3.69}, "from the edges of amorphous HfO₂, eV": {"over_valence": 1.78, "under_conduction": 3.77}, "at the fixed atoms of charge −1": {"vertical_level_eV": -0.14, "relaxation_energy_eV": 1.18}, "eV in a cell of twice the area": 1.0}}], "U = E(q+1) + E(q−1) − 2E(q), in eV, by q": {"0": {"HSE06": -3.35, "HISS": -3.5, "TASK": -3.56, "r²SCAN": -3.31}}, "charge_states": [{"charge": "+1", "formation_energy_eV": {"HSE06": -2.33, "HISS": -2.86, "r²SCAN": -1.55}, "in_HSE06": {"net_spin_moment_mu_B": 0, "atoms": [{"atom": "H211", "bonds_angstrom": {"O54": 0.972, "La1": 2.564, "La24": 2.566}, "bond_angles_degrees": [80.1, 82.8, 106.0], "iao_charge": 0.35}], "new_bonds_angstrom": {"La1–H211": 2.56, "La24–H211": 2.57, "La27–O207": 3.12, "O54–H211": 0.97}, "largest_move_of_a_host_atom_angstrom": {"within 5 Å": 0.21, "beyond": 0.21}, "included_correction_for_periodic_images_eV": 0.03, "near_atoms_angstrom": {"O164": [-0.18, 0.55, 0.71], "O136": [0.69, -0.97, -1.32], "Hf125": [1.74, 0.63, -0.6], "Hf121": [-1.22, -1.17, 1.49], "O139": [-1.12, 1.04, -1.74], "Hf112": [-1.86, 1.8, -0.03], "O60": [0.54, -2.28, 1.33], "O141": [-1.47, -2.23, -0.44], "O154": [-2.76, -0.09, 0.5], "O145": [2.84, -0.91, 0.21], "O202": [2.27, 1.76, 0.86], "Hf111": [-0.17, -0.29, -2.98], "H211": [0.93, -0.73, 2.8], "Hf110": [0.52, -2.95, -0.62], "La24": [0.67, 1.81, 2.56], "O209": [-0.81, 3.1, 1.05], "O184": [-0.88, -0.36, 3.29], "O54": [1.83, -0.49, 3.07], "La1": [0.78, -1.22, 5.31]}}, "change of HSE06's formation energy in a cell of twice the area, eV": 0.02, "higher_forms_without_the_electronic_search": {"r²SCAN": [{"eV_higher": 0.21, "net_spin_moment_mu_B": 0, "new_bonds_angstrom": {"La6–O184": 2.87, "La12–O145": 3.04, "La12–O180": 2.97, "La27–O83": 2.95, "O46–Hf121": 2.06, "O54–H211": 0.98}, "broken_bonds_angstrom": {"La6–O46": 3.41, "La24–O184": 3.45, "La25–O46": 3.49, "O60–Hf121": 3.18, "Hf125–O164": 3.51}}, {"eV_higher": 0.26, "net_spin_moment_mu_B": 0, "new_bonds_angstrom": {"La26–O64": 2.67, "La35–O80": 2.94, "O164–H211": 1.0}, "broken_bonds_angstrom": {"La28–O64": 3.79, "Hf92–O194": 3.1}}, {"eV_higher": 0.62, "net_spin_moment_mu_B": 0, "new_bonds_angstrom": {"La6–O184": 3.08, "La24–O70": 2.52, "La24–H211": 2.42, "O164–H211": 1.0}, "broken_bonds_angstrom": {"La24–O184": 3.29, "Hf112–O164": 2.89}}, {"eV_higher": 0.71, "net_spin_moment_mu_B": 0, "new_bonds_angstrom": {"O60–H211": 0.98, "Hf94–H211": 2.36, "Hf110–O177": 2.35}}]}}, {"charge": "0", "formation_energy_eV": {"HSE06": 2.05, "HISS": 2.1, "r²SCAN": 2.07}, "in_HSE06": {"net_spin_moment_mu_B": 1, "atoms": [{"atom": "H211", "bonds_angstrom": {"O164": 0.998}, "iao_charge": 0.35}, {"atom": "Hf125", "bonds_angstrom": {"O202": 1.907, "O145": 2.037, "O203": 2.091, "O136": 2.115, "O186": 2.123}, "iao_charge": 1.29, "iao_charge_in_the_clean_stack": 1.53}, {"atom": "La28", "bonds_angstrom": {"O49": 2.378, "O71": 2.42, "O166": 2.465, "O69": 2.491, "O87": 2.531, "O43": 2.636}, "iao_charge": 1.18, "iao_charge_in_the_clean_stack": 1.21}, {"atom": "O64", "bonds_angstrom": {"La21": 2.202, "La17": 2.365, "La35": 2.537, "La26": 2.665}, "bond_angles_degrees": [91.0, 94.6, 96.8, 98.0, 118.7, 145.8], "iao_charge": -0.67, "iao_charge_in_the_clean_stack": -0.69}, {"atom": "Hf92", "bonds_angstrom": {"O62": 1.922, "O200": 1.96, "O135": 2.124, "O42": 2.16, "O179": 2.249, "O134": 2.473}, "iao_charge": 1.5, "iao_charge_in_the_clean_stack": 1.51}, {"atom": "O194", "bonds_angstrom": {"Hf114": 2.03, "Hf106": 2.09, "La35": 2.339}, "bond_angles_degrees": [103.2, 112.9, 143.4], "iao_charge": -0.74, "iao_charge_in_the_clean_stack": -0.76}, {"atom": "O164", "bonds_angstrom": {"H211": 0.998, "Hf121": 2.131, "Hf112": 2.258, "La24": 2.455}, "bond_angles_degrees": [97.6, 105.3, 106.4, 107.8, 108.1, 129.9], "iao_charge": -0.73, "iao_charge_in_the_clean_stack": -0.77}], "new_bonds_angstrom": {"La26–O64": 2.66, "La35–O80": 2.99, "O164–H211": 1.0}, "broken_bonds_angstrom": {"La28–O64": 3.82, "Hf92–O194": 3.12, "Hf125–O164": 3.05}, "largest_move_of_a_host_atom_angstrom": {"within 5 Å": 0.55, "beyond": 0.74}, "hirshfeld_spins": {"Hf125": 0.34, "Hf96": 0.24, "La19": 0.06, "O180": 0.06}, "hyperfine_couplings_MHz": [{"atom": "Hf125", "isotope": "Hf-177", "isotropic": 285.0, "principal_values": [270.4, 276.0, 308.8]}, {"atom": "Hf96", "isotope": "Hf-177", "isotropic": 89.0, "principal_values": [76.0, 81.6, 109.5]}, {"atom": "O180", "isotope": "O-17", "isotropic": -38.9, "principal_values": [-53.1, -32.8, -30.8]}, {"atom": "La12", "isotope": "La-139", "isotropic": 29.9, "principal_values": [25.7, 26.3, 37.7]}], "localised_orbitals": [{"eV": 2.97, "spin": "up", "filling": 1.0, "share_on_the_near_atoms": 0.44, "largest_shares": {"Hf125": 0.28, "Hf96": 0.18, "O180": 0.12, "O186": 0.08}}], "included_correction_for_periodic_images_eV": 0.0, "near_atoms_angstrom": {"H211": [0.0, 0.0, 0.0], "O164": [-0.39, 0.43, 0.81], "O136": [0.82, -0.73, -1.11], "O139": [-1.11, 1.1, -1.64], "Hf125": [2.24, 0.76, -0.68], "Hf121": [-1.32, -1.3, 1.64], "O141": [-1.46, -2.16, -0.4], "Hf112": [-2.01, 1.8, 0.03], "O60": [0.52, -2.29, 1.34], "Hf111": [-0.12, -0.22, -2.83], "O202": [2.01, 1.9, 0.83], "O154": [-2.86, -0.15, 0.61], "Hf110": [0.5, -2.94, -0.63], "La24": [0.72, 1.58, 2.67], "O145": [3.07, -0.82, 0.3], "O209": [-0.85, 3.03, 1.03], "O184": [-1.01, -0.41, 3.37], "O203": [1.84, 1.93, -2.37], "O186": [3.59, -0.01, -2.13], "Hf106": [2.45, 3.6, -6.42], "O134": [0.81, 0.07, -7.74], "O179": [0.72, 2.82, -7.52], "O42": [2.94, 1.05, -9.04], "Hf92": [0.96, 1.79, -9.51], "O194": [2.97, 3.91, -8.42], "O135": [-0.91, 2.8, -9.55], "Hf114": [4.47, 2.7, -9.06], "O200": [0.69, 0.41, -10.87], "O62": [1.52, 3.09, -10.81], "O71": [2.72, -3.1, 10.68], "O69": [-5.18, -4.39, 9.39], "La35": [2.62, 5.33, -10.25], "La21": [0.78, -4.18, 11.29], "La26": [-0.64, 3.9, -11.83], "O87": [5.14, -4.22, -10.76], "La17": [2.81, 3.02, 11.99], "O43": [4.47, 4.54, 11.1], "O49": [-5.1, -1.78, 11.7], "La28": [4.81, -3.9, 11.61], "O64": [1.64, 5.06, 12.28], "O166": [-3.99, -4.91, 12.05]}}, "change of HSE06's formation energy in a cell of twice the area, eV": 0.03, "higher_forms_without_the_electronic_search": {"HSE06": [{"eV_higher": 0.22, "net_spin_moment_mu_B": 1, "new_bonds_angstrom": {"La24–H211": 2.75, "La36–H211": 2.51}}], "r²SCAN": [{"eV_higher": 0.04, "net_spin_moment_mu_B": 1, "new_bonds_angstrom": {"La36–H211": 2.57}}, {"eV_higher": 0.41, "net_spin_moment_mu_B": 1, "new_bonds_angstrom": {"O60–H211": 0.98, "Hf94–H211": 2.4, "Hf110–O177": 2.45}}]}}, {"charge": "−1", "formation_energy_eV": {"HSE06": 3.09, "HISS": 3.57, "r²SCAN": 2.37}, "in_HSE06": {"net_spin_moment_mu_B": 0, "atoms": [{"atom": "H211", "bonds_angstrom": {"Hf112": 2.228, "La36": 2.63, "La9": 2.653}, "bond_angles_degrees": [90.2, 91.6, 173.9], "iao_charge": -0.28}], "new_bonds_angstrom": {"La9–H211": 2.65, "La36–H211": 2.63, "Hf112–H211": 2.23}, "largest_move_of_a_host_atom_angstrom": {"within 5 Å": 0.27, "beyond": 0.15}, "localised_orbitals": [{"eV": 0.09, "spin": "both", "filling": 1.0, "share_on_the_near_atoms": 0.79, "largest_shares": {"H211": 0.39, "O168": 0.08, "O184": 0.07, "O48": 0.07}}], "included_correction_for_periodic_images_eV": 0.03, "near_atoms_angstrom": {"O164": [-0.17, 0.48, 0.7], "O136": [0.7, -0.98, -1.33], "Hf125": [1.7, 0.65, -0.6], "Hf121": [-1.19, -1.18, 1.54], "O139": [-1.14, 1.04, -1.68], "Hf112": [-1.91, 1.75, 0.1], "O60": [0.55, -2.3, 1.32], "O141": [-1.47, -2.27, -0.44], "O154": [-2.79, -0.2, 0.44], "O145": [2.82, -0.84, 0.23], "O202": [2.2, 1.82, 0.84], "Hf111": [-0.2, -0.29, -2.96], "Hf110": [0.5, -2.97, -0.61], "La24": [0.65, 1.64, 2.59], "O209": [-0.78, 3.09, 1.01], "H211": [-2.18, 1.35, 2.27], "O184": [-0.85, -0.56, 3.38], "La36": [-2.22, 0.82, 4.85], "La9": [-2.46, 3.94, 2.79]}}, "change of HSE06's formation energy in a cell of twice the area, eV": -0.01, "higher_forms_without_the_electronic_search": {"r²SCAN": [{"eV_higher": 0.72, "net_spin_moment_mu_B": 0, "new_bonds_angstrom": {"La12–H211": 2.32, "La27–O207": 2.95, "Hf94–H211": 2.08, "Hf110–O145": 2.24, "Hf129–H211": 2.09}, "broken_bonds_angstrom": {"O60–Hf94": 2.83}}, {"eV_higher": 0.75, "net_spin_moment_mu_B": 0, "new_bonds_angstrom": {"La12–O202": 2.92, "La19–H211": 2.36, "La24–H211": 2.33, "Hf96–O202": 2.21, "Hf110–O145": 2.62, "Hf125–H211": 1.93}, "broken_bonds_angstrom": {"La24–O202": 3.98}}, {"eV_higher": 0.95, "net_spin_moment_mu_B": 0, "new_bonds_angstrom": {"La1–H211": 2.27, "La5–H211": 2.19, "La27–O50": 2.49, "Hf94–H211": 1.97}}, {"eV_higher": 1.03, "net_spin_moment_mu_B": 0, "new_bonds_angstrom": {"La24–H211": 2.6, "Hf122–H211": 2.06, "Hf125–H211": 1.98}}, {"eV_higher": 1.08, "net_spin_moment_mu_B": 0, "new_bonds_angstrom": {"La6–O184": 2.65, "La12–O145": 2.86, "La27–O83": 2.73, "O60–Hf120": 2.45, "Hf94–H211": 1.91, "Hf110–H211": 1.85}, "broken_bonds_angstrom": {"La6–O46": 3.69, "La24–O184": 3.55, "O60–Hf94": 3.56, "Hf125–O164": 3.32}}, {"eV_higher": 3.16, "net_spin_moment_mu_B": 0, "new_bonds_angstrom": {"La26–O64": 2.66, "La35–O80": 3.0, "O72–Hf112": 2.57, "O164–H211": 1.0}, "broken_bonds_angstrom": {"La28–O64": 3.81, "Hf92–O194": 3.05, "Hf125–O164": 3.11}}]}}], "charges_tried_and_not_held": {"r²SCAN": {"+2": "the charge or a change of bonds went elsewhere in the stack"}}, "agreement_of_the_functionals": {"formation_energies_of_one_sign": "3 of 3"}, "run_times": ["r²SCAN relaxation in our DFT code (210 atoms): 86 s on 16 vCPUs (AMD EPYC).", "search of the defect's forms with the learned potential PET-MAD, 2 runs (211 atoms): 307 to 368 s each on 16 vCPUs (AMD EPYC).", "r²SCAN single point with a search for lower states in our DFT code (210 atoms): 409 s on 16 vCPUs (AMD EPYC).", "r²SCAN rough single points on the proposed forms in our DFT code, 8 runs (211 atoms): 79 to 349 s each on 16 vCPUs (AMD EPYC 9755, Intel Xeon 6975P-C).", "r²SCAN relaxation in our DFT code, 24 runs (210 to 211 atoms): 14 to 72 s each on one H100.", "relaxations with a learned potential, and not DFT, 6 runs (211 atoms): 10 to 28 s each on one shared H100.", "r²SCAN single point with a search for lower states in our DFT code, 4 runs (211 atoms): 17 to 18 s each on one H100.", "HSE06 relaxation in our DFT code, 2 runs (210 to 420 atoms): 26 to 34 s each on one H200.", "HSE06 single point with a search for lower states in our DFT code (210 atoms): 53 s on one H200.", "HSE06 relaxation in our DFT code, 7 runs (211 to 421 atoms): 22 to 165 s each on one H100.", "HSE06 single point with a search for lower states in our DFT code, 5 runs (211 atoms): 55 to 89 s each on one H100.", "HISS single point with a search for lower states in our DFT code, 3 runs (211 atoms): 72 to 73 s each on one H100.", "HISS single point with a search for lower states in our DFT code (210 atoms): 81 s on one H200.", "TASK single point with a search for lower states in our DFT code, 3 runs (211 atoms): 18 s each on one H100.", "TASK single point with a search for lower states in our DFT code (210 atoms): 364 s on 16 vCPUs (AMD EPYC)."]}